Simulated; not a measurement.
{"material": "amorphous Si₇₀Na₃₀ oxide", "family": "silicate glasses and oxynitrides", "design": {"base": "Si", "second": "Na", "second_percent": 30, "third": null, "third_percent": 0, "fourth": null, "fourth_percent": 0, "nitrogen": 0}, "nominal_atomic_percent": {"Na": 11.76, "O": 60.78, "Si": 27.45}, "method": "The learned potential PET-MAD-S 1.6 cooled 6 melts of about 102 atoms (starting temperature 3600 to 4100 K) at 79 to 90 K/ps, with its pressure corrected to DFT's, to 45% of their starting temperature, and then to 300 K in a few ps. r²SCAN+rVV10 then relaxed each glass's atoms and volume at 0 K. Springs kept the hot anions from pairing. So fast a quench leaves more disorder than a real glass has, and the composition may really crystallise or unmix. VASP then calculated the cells in r²SCAN+rVV10 at one k-point, without spin. A cell counts as relaxed if no force is over 0.15 eV/Å. A learned potential proposes how the ions follow a strain or a field, and directions in which it slides are pinned. That can leave one cell's modulus a fifth too high. The moduli are Voigt's averages, an upper bound. Neighbours are counted within 1.32 times the cation's usual distance to its three nearest anions, and their means are over the cations. The mean bond length averages each kind of bond's median. The formation energy is from the elements' crystals and molecules, whose runs had their own cutoff and k-meshes, with no correction. The electrons' responses are plain r²SCAN's. The spectrum is of independent electrons on a finer mesh, with the empty bands raised by HSE06's shift. Tauc's line is fitted where α is 30,000 to 200,000 per cm, and no gap is given where it ends well below the cells' lowest transitions. The index is at 633 nm, from ε∞ in a finite field, with that spectrum's dispersion.", "check_against_measurements": {"summary": "Against measurements on dense films and bulk glasses of oxides and oxynitrides, this method's mean error, and its root-mean-square error in a change, were: density 1% low and 5% (45 cases); Young's modulus 18% low and 21% (29 cases); index 1% high and 3% (34 cases); dielectric constant κ 3% low and 37% (76 cases); Tauc gap 13% low and 23% (31 cases, and 1 with no value). Over amorphous materials of all sorts, they were 1% high and 2% for 50 bond lengths, and 1% high and 13% for 53 coordination numbers. No formation energy or thermal conductivity was compared.", "properties": {"density": {"bar": "met", "least_change_taken_as_resolved": "12%"}, "Young's modulus": {"bar": "missed, with an error in a change of 21% (23% among films), against a bar of 11% and 64% for predicting no change", "least_change_taken_as_resolved": "26%"}, "refractive index": {"bar": "missed, with an error in a change of 4.1% among films, against a bar of 3.5% and 19% for predicting no change", "least_change_taken_as_resolved": "7%"}, "dielectric constant κ": {"bar": "missed, with an error in a change of 37% (45% among films), against a bar of 15% and 90% for predicting no change", "least_change_taken_as_resolved": "57%"}, "Tauc gap": {"bar": "missed, with an error in a change of 23%, against a bar of 9% and 39% for predicting no change", "least_change_taken_as_resolved": "26%"}, "mean bond length": {"bar": "missed, with an error in a change of 2.7% among films, against a bar of 2% and 22% for predicting no change", "least_change_taken_as_resolved": "4%"}, "mean coordination number": {"bar": "missed, with an error in a change of 13% (15% among films), against a bar of 10% and 69% for predicting no change", "least_change_taken_as_resolved": "17%"}}}, "density_g_per_cm3": {"mean": 2.322, "standard_error": 0.018, "cells": 6}, "youngs_modulus_gpa": {"mean": 53.502, "standard_error": 2.156, "cells": 6}, "refractive_index": {"mean": 1.482, "standard_error": 0.005, "cells": 4}, "static_dielectric_constant": {"mean": 5.093, "standard_error": 0.135, "cells": 4}, "tauc_gap_ev": {"mean": 6.004, "standard_error": 0.041, "cells": 4}, "mean_coordination": {"mean": 4.267, "standard_error": 0.044, "cells": 6}, "mean_bond_length_angstrom": {"mean": 1.891, "standard_error": 0.01, "cells": 6}, "formation_energy_ev_per_atom": {"mean": -2.835, "standard_error": 0.005, "cells": 6}, "reuss_lower_bound_on_youngs_modulus_gpa": 47.962, "neighbours": {"Na": {"O": {"number": 4.875, "median_distance_angstrom": 2.4}}, "O": {"Na": {"number": 0.944, "median_distance_angstrom": 2.4}, "Si": {"number": 1.809, "median_distance_angstrom": 1.626}}, "Si": {"O": {"number": 4.006, "median_distance_angstrom": 1.626}}}, "spectrum": {"note": "Near and below the gap it includes the defect states that so fast a quench leaves.", "photon_energy_ev": [5.0, 5.5, 6.0, 6.5, 7.0, 7.5, 8.0, 8.5, 9.0], "epsilon_2": [0.001, 0.005, 0.032, 0.081, 0.134, 0.173, 0.305, 0.44, 0.558]}, "notes_on_the_results": {"remarks": ["HSE06's highest filled and lowest empty levels at Γ, which may be a defect's, lie 5.57, 4.55, 5.06, 5.45 eV apart in the cells. It puts the six levels on each side of the gap 1.06 eV further apart, on average, than r²SCAN does.", "Tauc's line is fitted to the cells' mean r²SCAN spectrum of independent electrons, raised by that much, where α is 30,000 to 200,000 cm⁻¹. α first reaches 10,000 cm⁻¹ at 6.25 eV and 100,000 cm⁻¹ at 8.35 eV.", "The cells' own indices are 1.483, 1.484, 1.492, 1.468, and those cells' mean density is 2.326 g/cm³."]}, "run_times": ["melt and quench on the learned potential PET-MAD-S 1.6 (with VASP's single points, to correct its pressure), 6 runs (102 atoms): 3,585 to 5,004 s each on 4 vCPUs (AMD EPYC, Intel Xeon).", "r²SCAN+rVV10 relaxation in VASP, 6 runs (102 atoms): 638 to 1,547 s each on 16 vCPUs (AMD EPYC, Intel Xeon).", "r²SCAN response to a field in VASP, 4 runs (102 atoms): 1,734 to 2,441 s each on 16 vCPUs (AMD EPYC).", "r²SCAN response to a field in VASP (again, by damped steps, as the Born charges had missed their sum rule), 2 runs (102 atoms): 2,360 to 3,085 s each on 16 vCPUs (AMD EPYC).", "r²SCAN+rVV10 force constants in VASP, 4 runs (102 atoms): 870 to 1,623 s each on 16 vCPUs (AMD EPYC, Intel Xeon).", "r²SCAN+rVV10 elastic constants in VASP, 6 runs (102 atoms): 1,484 to 4,879 s each on 16 vCPUs (AMD EPYC, Intel Xeon).", "HSE06 levels in VASP, 4 runs (102 atoms): 142 to 155 s each on 16 vCPUs (AMD EPYC, Intel Xeon).", "r²SCAN optical spectrum in VASP, 4 runs (102 atoms): 562 to 1,079 s each on 16 vCPUs (AMD EPYC)."]}